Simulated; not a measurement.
{"film": "amorphous In–Ga–Zn oxide (In:Ga:Zn = 4:1:1)", "defect": "one added H", "method": "Plane-wave PAW DFT in VASP 6.6.1, with the potentials In_d, Ga_d_GW, Zn, O and H, at 450 eV, in a periodic amorphous cell of about 72 metal atoms, made self-consistent at the one k-point (¼, ¼, ¼). Each run begins with a rough one in PBEsol, which in a charged cell gives a BRMIX warning, as it starts from neutral atoms. Every run is a single point at a structure that r²SCAN relaxed in our DFT code, in a cell that a learned potential had quenched. A defect's structure is a minimum from a search about one site. It needn't be the lowest there, nor its charge the stable one. The cell has one defect for about 100 O, and a uniform background cancels any charge. Its O are matched to the perfect film's by the least movement, which also names any vacant site, and a distance from the defect is from the nearest of that site and its H. r²SCAN and LAK are meta-GGAs, and HSE06 is a screened hybrid. A quadrupole coupling, as NMR sees it, is C_Q = eQV_zz/h, where V_zz is the largest principal value in size of the electric field gradient at the nucleus, with the atoms at rest and no spin. η is that tensor's asymmetry, from 0 to 1, and near 1 the sign of C_Q means little. Q is 2.85783 for ²H, −25.58 for ¹⁷O, 772 for ¹¹⁵In, 107 for ⁷¹Ga and 122 for ⁶⁷Zn, in mb (Pyykkö, Mol. Phys. 116, 1328, 2018), the last good to 8%. The cores are frozen, so their polarisation is left out. The atoms described are any H, any hydroxyl's O, the nearest metal to any H on metal and, where electrons are trapped, the nearby metal or pair of metals whose spheres gain most s electrons in r²SCAN. Beside an H, those must also match the metals that hold the electrons in our DFT code. If that leaves no O or no metal, the most changed one is added, which is that within 4 Å whose 1s level the defect moves most, up or down. In, Ga and Zn count as bonded to O within 2.65, 2.35 and 2.5 Å, and to H within 2.45, 2.2 and 2.25, and H to O within 1.3.", "film's_making": "The film is modelled by 7 cubic, periodic and stoichiometric cells of 174 atoms, with no surface and no hydrogen of their own. A learned potential cooled each from a melt, at 10 K/ps from 1,900 to 700 K, at no pressure. 1 more of this film's cells was dropped for beginning to crystallise. r²SCAN relaxed the cells to zero pressure, though a cube keeps a shear stress of about 1 GPa, and aged them: it put a vacancy (neutral, and +2) or a proton at each O, or a hydride beside each metal atom, relaxed, undid that and relaxed again, and kept any form that was over 0.04 eV lower with no O–O or metal–metal bond. A wider search can still find lower ones. A sputtered or ALD film isn't made so, and its structure may differ.", "known_errors": "Against PySCF's r²SCAN with all electrons in 11 small molecules, the gradients at In, Ga and Zn were on average 10 to 12% too small with the usual potentials, and 2 to 4% with semicore ones, which free the next s and p shells. With either they were about 4% too small at O, and 3% too large at H. In four cells of amorphous InGaZnO₄, semicore potentials raised In's by 10%, Ga's by 9% and Zn's by 4%. No value here is corrected for that. In five defects' cells with the usual potentials, a cutoff of 600 eV or four k-points moved an element's in r²SCAN by under 1% on average. No larger cell was tried, and no second code has repeated a film.", "lab_check": "Against seven measured couplings of Zn, Ga and O in crystalline oxides and hydroxides, r²SCAN's median miss was 20%, which misses our bar of 15%, LAK's 20% and HSE06's 18%. r²SCAN's were 20 to 26% too small at three Ga, 43% at the one Zn, and up to 17% too large at three O. With semicore potentials, which we tried afterwards, its median miss was 18%. We found none at In or H, or in a film.", "series": "Quadrupole couplings: added H atoms in amorphous In–Ga–Zn oxide (In:Ga:Zn = 4:1:1)", "cell": {"name": "cell 2, site 130", "atoms_with_no_defect": "In48 Ga12 Zn12 O102", "side_Å": 13.23, "film's_density_g/cm³": 6.37}, "charge": "+1", "hydrogen_is": "a hydroxyl", "atoms_within_4_Å_of_the_defect_or_described_below,_by_their_numbers_in_this_cell,_xyz_in_Å": "H 174: 0.00 0.00 0.00; O 143: 0.77 -0.08 0.68; O 130: -1.10 -0.07 -1.00; Zn 64: 0.29 -1.91 1.31; O 128: 1.40 1.67 -1.35; In 37: 0.26 0.15 -2.59; Ga 51: 2.40 1.10 0.23; In 20: 0.21 1.18 2.44; O 133: -1.26 2.34 0.91; In 28: -2.68 1.19 -0.07; O 140: -1.65 -2.29 1.13; O 132: 1.37 -2.76 -0.25; O 100: 1.54 2.34 1.31; In 16: -2.37 -1.80 -1.07; O 169: -0.35 -0.77 3.13; In 9: -0.07 3.28 -0.53; Zn 70: 3.01 -1.70 -0.42; O 72: 1.01 -1.79 -2.85; O 78: 3.35 -0.36 1.13; Ga 54: 0.52 -3.23 -1.81; O 97: -3.32 0.28 1.89; In 0: -2.32 -1.20 2.93", "about_this_form": ["A wider search in r²SCAN has since found a lower form at this site and charge.", "The film doesn't go back once this defect is undone, so its changes include a lasting rearrangement."], "nuclei": [{"nucleus": "²H of atom 174", "is": "a hydroxyl's H", "neighbours_(and_how_many_O_each_metal_has)": "nearest O at 1.025 and 1.49 Å; its O has Zn at 1.99 Å (5 O), Ga at 2.07 Å (5 O), In at 2.24 Å (6 O)", "C_Q_MHz": {"r²SCAN": 0.138, "LAK": 0.133, "HSE06": 0.138}, "η": {"r²SCAN": 0.06, "LAK": 0.07, "HSE06": 0.06}}, {"nucleus": "¹⁷O of atom 143", "is": "a hydroxyl's O", "neighbours_(and_how_many_O_each_metal_has)": "Zn at 1.99 Å (5 O), Ga at 2.07 Å (5 O), In at 2.24 Å (6 O); H at 1.025 Å", "from_the_defect_Å": 1.03, "in_the_perfect_film": "Ga at 1.83 Å (5 O), Zn at 1.94 Å (5 O), Zn at 2.10 Å (5 O), In at 2.17 Å (6 O)", "moved_from_there_Å": 1.45, "in_the_perfect_film_in_r²SCAN": {"C_Q_MHz": -2.48, "η": 0.22}, "C_Q_MHz": {"r²SCAN": -2.88, "LAK": -3.19, "HSE06": -2.89}, "η": {"r²SCAN": 0.74, "LAK": 0.65, "HSE06": 0.73}}, {"nucleus": "⁶⁷Zn of atom 70", "is": "the most changed metal within 4 Å", "neighbours": "O at 1.90, 1.96, 2.02 and 2.08 Å; nearest metal Ga at 2.93 Å", "from_the_defect_Å": 3.48, "in_the_perfect_film": "O at 1.94, 1.96, 2.02, 2.15 and 2.19 Å; nearest metal Ga at 2.88 Å", "moved_from_there_Å": 0.06, "in_the_perfect_film_in_r²SCAN": {"C_Q_MHz": 30.5, "η": 0.51}, "C_Q_MHz": {"r²SCAN": -23.9, "LAK": -24.2, "HSE06": -25.0}, "η": {"r²SCAN": 0.18, "LAK": 0.17, "HSE06": 0.16}}], "other_atoms_within_4_Å": {"columns": "the atom (and its neighbours), its distance from the defect in Å, C_Q in MHz in the perfect film in r²SCAN, the same here in r²SCAN, LAK and HSE06, and η here in r²SCAN", "rows": ["O 130 (In3, was In3Zn) 1.48 3.34 3.85 3.57 4.06 0.90", "Zn 64 (5 O) 2.33 -19.0 9.1 9.3 9.4 0.81", "O 128 (In3Ga) 2.57 -3.58 -2.17 -2.19 -2.13 0.22", "In 37 (5 O, was 6 O) 2.61 -157 201 197 213 0.31", "Ga 51 (5 O) 2.65 -25.0 -9.8 -9.9 -10.3 0.47", "In 20 (6 O, was 5 O) 2.72 369 297 294 313 0.26", "O 133 (In3Zn) 2.81 3.18 2.96 2.74 3.13 0.46", "In 28 (6 O) 2.93 213 -232 -231 -244 0.84", "O 140 (In3Zn) 3.04 -3.45 -1.82 -1.71 -1.97 0.89", "O 132 (InGaZn2) 3.09 3.13 -2.52 -2.41 -2.58 0.51", "O 100 (In3Ga, was In2Ga) 3.09 5.30 3.25 3.06 3.43 0.23", "In 16 (6 O) 3.17 -122 -154 -153 -163 0.82", "O 169 (In3Zn, was In2Zn) 3.24 4.59 1.50 1.34 1.68 0.49", "In 9 (6 O, was 5 O) 3.32 109 261 260 275 0.63", "O 72 (In2Ga, was In2GaZn) 3.52 1.00 4.33 3.99 4.59 0.26", "O 78 (In2GaZn) 3.56 1.67 3.41 3.25 3.50 0.73", "Ga 54 (4 O) 3.74 -12.9 -12.8 -12.7 -13.2 0.63", "O 97 (In4) 3.84 0.93 -1.18 -1.09 -1.31 0.45", "In 0 (5 O, was 6 O) 3.93 -170 71 71 76 0.99"]}, "run_times": ["r²SCAN ground state, with core levels and field gradients, in VASP, 2 runs (174 to 175 atoms): 613 to 924 s each on 16 vCPUs (AMD EPYC).", "LAK ground state, with core levels and field gradients, in VASP (175 atoms): 1,254 s on 16 vCPUs (AMD EPYC).", "HSE06 ground state, with core levels and field gradients, in VASP (175 atoms): 4,030 s on 16 vCPUs (AMD EPYC)."]}